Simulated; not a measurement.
{"fragment": "cyclo[CCHCH2CHCHCHCHCH]", "formula": "C8H8", "face": "Rh(100)", "about": "Part of a network of reactions for the thermal atomic layer deposition of Rh on itself. The slab was cut from the crystal at rev-vdW-DF2's lattice (a = 3.811 Å), and is 7.6 Å thick, with its lowest 60% of atoms held. In rev-vdW-DF2 its surface energy is 14% above that of the lowest face that was tried, (111). In rev-vdW-DF2's tests of this slab with Cl, CO and an adatom, a finer k-mesh than the energies' moved an energy of adsorption by up to 0.01 eV (0.6%), a wider cell (where the site was the same) by 0.007 eV (0.4%), and more held layers by 0.02 eV (1.1%), where the percentages are of those energies' mean size.", "method": "Plane-wave PAW DFT. rev-vdW-DF2 made the structures and vibrations, from starts that learned potentials proposed, and r²SCAN+rVV10, optB88-vdW and RPBE are single points on those structures. optB88-vdW is close kin to rev-vdW-DF2, so their agreement shows little, and RPBE has no dispersion, so it binds large fragments too weakly. A star marks what is adsorbed. Each fragment is alone in its cell on a clean face, where a film that grows is crowded and rough. Energies are electronic, with no zero-point energy unless they say so. The slab is Rh80, with its lowest 48 atoms held, in a cell of 1.16 nm² by 25 Å, with a dipole correction. Its k-mesh is 2×2 shifted for structures and 3×3 for energies, which are extrapolated from a Gaussian smearing of 0.2 eV. Each energy had a search for lower electronic states. rev-vdW-DF2's also tested for a magnet, and the other methods have spin only where it found one. Free molecules and solids were relaxed in rev-vdW-DF2 too, in cells and meshes of their own, and each method has one cutoff for them and the slab. Atoms count as bonded within 1.22 times the sum of their covalent radii plus 0.1 Å, and hollows of different stacking aren't told apart. Wavenumbers are with the slab held still, so by the reduced mass the stretch of a bond to one of its atoms is too low, by up to about half where that atom is much the lighter.", "search": "The learned potential PET-MAD relaxed 112 starts, which were made by docking it at random sites. It then tried 96 changes to the lowest. Another learned potential relaxed 144 more starts. DFT relaxed 5 of the proposed structures.", "known_errors": ["Against 9 binding energies of H, O and small molecules on Ru, Rh and Ir, derived from measurements, the mean absolute error was 0.33 eV (29% of the mean size) in rev-vdW-DF2, 0.49 (43%) in r²SCAN+rVV10, 0.33 (29%) in optB88-vdW and 0.29 (25%) in RPBE. In rev-vdW-DF2, all of them were too strong. RPBE's error is mostly that of NH₃ and two alkanes, which it binds too weakly or not at all. In rev-vdW-DF2, 7 differences between them of over 0.2 eV (0.61 on average) were 25% off, and 100% had the right sign. So rev-vdW-DF2 missed our pass mark (0.2 eV and 25%, with differences under 50% off and 85% right in sign). Trends between faces are barely tested. No measured case had a halogen, a precursor or a large ligand, or was on Mo or a compound.", "A random 75 early fragments were searched again, about three times as hard and from another seed. In rev-vdW-DF2 that found a state over 0.1 eV lower (3% of a mean formation energy) in 6 of them, by at most 0.8 eV. The larger ones among them had had about 50 to 65 starts on PET-MAD, where later ones have 112."], "first_starts_that_became_something_else_on_PET-MAD": {"cyclo[CCHCH2CHCHCCHCH]* + H*": 5, "cyclo[CCHCH2CHCCHCHCH]* + H*": 5, "[CH]1[CH][C]2[CH][CH2][CH][CH]2[CH]1*": 2, "cyclo[CCH2CHCCHCHCHCH]* + H*": 2, "others": 6}, "formation_energy_eV": {"reaction": "8 CH4(g) → cyclo[CCHCH2CHCHCHCHCH]* + 12 H2(g)", "rev-vdW-DF2": 6.52, "r²SCAN+rVV10": 7.18, "optB88-vdW": 6.64, "RPBE": 9.64, "range": "3.12 eV, 42% of their mean size (0.66 eV without RPBE)", "signs": "agree"}, "in_rev-vdW-DF2": {"bonded": "C to 2 Rh; C to 1 Rh (×6)", "bonds_to_the_slab_Å": {"C1–Rh(s)": [2.07, 2.08], "C2–Rh(s)": [2.22], "C4–Rh(s)": [2.12], "C6–Rh(s)": [2.33], "C8–Rh(s)": [2.37], "C10–Rh(s)": [2.15], "C15–Rh(s)": [2.13]}, "own_bonds_Å": {"C1–C2": 1.46, "C2–C4": 1.45, "C4–C6": 1.46, "C6–C8": 1.43, "C8–C10": 1.45, "C10–C12": 1.54, "C1–C15": 1.44, "C12–C15": 1.52}, "bader_charge_e": -0.39, "bader_charges_e": {"C1": -0.2, "C2": -0.1, "C4": -0.09, "C6": -0.08, "C8": -0.09, "C10": -0.08, "C12": 0.06, "C15": -0.08}, "work_function_eV": {"clean": 5.37, "with_it": 4.46}, "d_band_centre_of_the_bonded_atoms_when_clean_eV": -1.69, "largest_move_of_a_slab_atom_Å": 0.17, "wavenumbers_cm-1": "63 126 155 190 270 303 319 342 371 409 444 500 557 575 668 704 752 759 777 795 823 839 861 893 926 965 1044 1060 1172 1213 1237 1249 1275 1328 1336 1352 1378 1397 1402 1425 2840 2875 2928 2969 2986 3006 3016 3030", "poses_and_their_eV_above_it_on_the_structures_mesh": [["C to 2 Rh; C to 1 Rh (×6)", 0.0], ["C to 2 Rh (×2); C to 1 Rh (×5)", 0.0], ["C to 2 Rh; C to 1 Rh (×6)", 0.21], ["C to 2 Rh (×2); C to 1 Rh (×5)", 0.21], ["C to 2 Rh (×2); C to 1 Rh (×5); H to 1 Rh", 0.28]], "structure_Å": "C1 0.00 0.00 1.57; C2 0.17 -1.42 1.88; H3 -0.77 -1.92 2.18; C4 1.32 -2.24 2.19; H5 1.02 -3.21 2.61; C6 2.77 -2.11 2.17; H7 3.24 -3.04 2.53; C8 3.69 -1.01 2.14; H9 4.71 -1.28 2.39; C10 3.40 0.41 2.20; H11 4.27 0.98 2.56; C12 2.11 0.92 2.86; H13 2.33 1.92 3.26; H14 1.89 0.28 3.73; C15 0.85 1.07 2.01; H16 0.36 2.05 2.11; Rh(s) -1.46 0.45 0.15; Rh(s) 1.24 0.53 -0.01; Rh(s) 1.16 -2.27 0.08; Rh(s) 3.86 -2.22 0.11; Rh(s) 3.85 0.53 0.11"}, "run_times": ["a search for a fragment's poses with the learned potential PET-MAD (96 atoms): 1,245 s on 16 vCPUs (Intel Xeon).", "relaxations with a learned potential, and not DFT (96 atoms): 34 s on one shared H100.", "rev-vdW-DF2 relaxation of a slab, 6 runs (80 to 96 atoms): 67 to 415 s each on 16 vCPUs (AMD EPYC, Intel Xeon).", "rev-vdW-DF2 single point on a slab, with a search for lower electronic states, 3 runs (80 to 96 atoms): 36 to 840 s each on 16 vCPUs (AMD EPYC, Intel Xeon).", "r²SCAN+rVV10 single point on a slab, with a search for lower electronic states, 2 runs (80 to 96 atoms): 157 to 429 s each on 16 vCPUs (AMD EPYC, Intel Xeon).", "optB88-vdW single point on a slab, with a search for lower electronic states, 2 runs (80 to 96 atoms): 129 to 144 s each on 16 vCPUs (Intel Xeon).", "RPBE single point on a slab, with a search for lower electronic states, 2 runs (80 to 96 atoms): 153 to 195 s each on 16 vCPUs (Intel Xeon).", "rev-vdW-DF2 force constants of an adsorbate by finite differences in the DFT code, 3 runs (96 atoms): 777 to 1,976 s each on 16 vCPUs (Intel Xeon)."]}